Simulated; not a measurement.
{"formula": "Mo(PO4)F", "space_group": "C2/m", "property": "magnetic ground state among collinear orders", "method": {"name": "r²SCAN+U (U = 2.7 eV on Mo)", "program": "dft", "known_error": "On oxides and halides with a U in our tests, it told rightly whether a magnet has a net moment or is an antiferromagnet in 158 of 184, missed measured ordered moments by 0.3 μB on average, and gave an order to 10 of 11 that really have none. Its competing phases and elements may have used one too. Put on one zero, their energies agreed within 0.13 meV per atom in nine of ten, but about one magnetic run in fifty ended in another state."}, "notes": ["The moments are spins alone, and a site's is that within a sphere whose radius is about 0.4 of its atom's shortest bond. That holds only a third to three quarters of a 4d or 5d ion's spin.", "The gap in r²SCAN+U may be too narrow, but a U on Mo or W can also open a gap in a crystal that is really a metal."], "caution": "Some of these results are doubtful; see the notes after them.", "structure": {"cell": {"a": 8.286, "b": 6.354, "c": 7.863, "beta": 117.68}, "sites": [["Mo", "4i", 0.1833, 0, 0.2117], ["P", "4i", 0.3654, 0, 0.6941], ["O", "4i", 0.2188, 0, 0.4859], ["O", "4i", 0.444, 0, 0.2939], ["O", "8j", 0.1537, 0.3075, 0.1986], ["F", "4i", 0.0956, 0, 0.9131]], "relaxed_in": "r²SCAN+U (U = 2.7 eV on Mo)", "starting_structure": "a calculated one from the Alexandria database"}, "values": {"magnetic_order": "antiferromagnetic", "kind_of_order_is_decided_in_this_method": true, "net_moment_μB_per_formula_unit": 0.0, "site_moments_μB": {"Mo": [1.08, -1.08]}, "list_of_orders": [{"order": "the ground state's order (spins opposed in all of the Mo–Mo pairs at 3.30 Å and all at 5.08 Å)", "energy_meV_per_magnetic_atom": -3.5}, {"order": "spins opposed in none of the Mo–Mo pairs at 3.30 Å and half at 5.08 Å", "energy_meV_per_magnetic_atom": -2.4}, {"order": "parallel spins", "energy_meV_per_magnetic_atom": 0}, {"order": "spins opposed in all of the Mo–Mo pairs at 3.30 Å and half at 5.08 Å", "energy_meV_per_magnetic_atom": 0.2}]}, "ground_state": {"method": "r²SCAN+U", "program": "dft", "energy_above_hull_meV_per_atom": 26}, "notes_on_the_results": {"notes": ["By their coarse meshes of k-points, the list's energies can be several meV off.", "Spins are opposed in all of the Mo–Mo pairs at 3.30 Å. The spins form alternating (001) layers, 3.0 to 4.0 Å apart.", "This is the lowest state found from 19 collinear starts. The list's distances and energies, per Mo, are from rougher runs with fewer k-points, on one structure close to the final one. With the two compared states relaxed and with the full k-points, this state lies 3.5 meV per Mo below parallel spins. The list leaves out further states, from +1.0 up.", "The electrons with a U may settle in several states, and this is the lowest that a search found in this cell.", "A U works against bonds between atoms of Mo or W, and favours moments in their place: in our tests with r²SCAN, it removed the pairs of MoO₂'s measured structure, and took the real La₂Mo₂O₇ from 9 to 67 meV per atom above the hull. Here such atoms have moments and lie near enough to bond, so those moments, the structure and any gap may be false, and the crystal may seem more stable than it is."]}}